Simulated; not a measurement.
{"material": "HfO2 with Y on 6.25% of the cation sites and compensating vacancies on 1.56% of the O sites, with the dopants filling adjacent cation planes in turn, normal to the polar phase's b axis, stress-free", "series": ["HfO2 with 2 Y on cation sites and 1 anion vacancy, in a cell of 32 formula units, stress-free: the dopants' arrangement changes", "HfO2 with 2 X on cation sites and 1 anion vacancy, in a cell of 32 formula units, with the dopants filling adjacent cation planes in turn, normal to the polar phase's b axis, stress-free: the element X changes", "HfO2 with 2n Y on cation sites and n anion vacancies, in a cell of 32 formula units, with the dopants filling adjacent cation planes in turn, normal to the polar phase's b axis, stress-free: the number n changes"], "method": "Plane-wave PAW DFT in our DFT code, with static nuclei, in a neutral periodic cell of 32 formula units, Hf30Y2O63. Structures were searched with the learned potential PET-MAD, which also proposed the steps, and relaxed on r²SCAN+rVV10's forces at the k-point (¼, ¼, ¼). Values in r²SCAN, PBEsol and LDA are each relaxed again in that functional, on its own lattice, and HSE06's are single points on the r²SCAN+rVV10 structures. Energies, gaps and charges are taken on four k-points that include Γ, after a search for lower electronic states, which also tries spin in the main method, and in the others if the gap is narrow. A gap is between the last filled and the first empty level there, a defect's included. The smooth cutoff is centred at 570 eV, or 510 eV in HSE06. The cell's edges are free and its angles held. The polar phase's long axis is a, its polar and spacer layers alternate along b, and its polar axis is c. Space groups are those of the pure oxides. The starting state was tested for a plateau by relaxing its atoms further, towards 0.001 eV/Å, and then its cell if they moved, and any fall of over 0.5 meV per formula unit was kept. The reversed states and any minimum on a route weren't tested so. Coordinations are Hoppe's effective ones, with their weighted bond lengths. The dopants' and vacancies' sites aren't searched again in the reversed state, so it can differ in energy. Uniform reversal is a climbing elastic band on which the rows of anions along c are held in step, as is the ions' net shift along a and b. The atoms are otherwise free. A barrier is its top over the starting state. That top wasn't tested for a second unstable direction, so a lower way may lie beside it. The polarisation is half the charge that a reversal moves along c, by Berry phases. Those phases, and the images' and the reversed state's energies, are at (¼, ¼, ¼). The steepest slope is the field along c at which the band's own path would run downhill throughout. Nothing is relaxed in a field, so it only estimates the intrinsic coercive field. Real films switch by nuclei and moving walls, at lower fields. The free path holds no atoms, and its barrier depends on the cell's size. It was searched with PET-MAD, on which its way between the saddles rests. The other methods have only the saddle that is highest in the main one.", "known_errors": ["The checks against measurements give mean differences, for r²SCAN+rVV10 unless another method is named. Our marks were set beforehand. A value's is in brackets, and changes between compositions or stresses have to be within 50% of their size, with 80% going the right way.", "The polarisation by the tetragonal route, against spontaneous ones inferred from Y-doped HfO2 films: 12% off on 3 values (mark 20%). This met our marks.", "That polarisation, against √3 times the remanent one of (111) HfO2 films with Ce, Y or Zr: 2.1 times as large on 5 values (mark 20%); the changes are 46% off; 2 of 2 go the right way. This missed our marks. A remanent value counts only the part of a film that is polar and switches.", "The steepest slope of a uniform reversal's energy against its polarisation, on the route where it's least, against the coercive fields along c of (111) HfO2 films with Ce, Y or Zr: 7.7 times as large on 5 values (mark 50%). This missed our marks. Films switch by nuclei and moving walls.", "Barriers have no measured values. Other dopants weren't checked, nor the effects of vacancies or strain.", "VASP's r²SCAN+rVV10 differs by 4% on 22 barriers (of 74 meV per formula unit on average).", "In undoped crystals, on 24 barriers (of 106 meV per formula unit on average), the differences from the RPA are 5% for r²SCAN+rVV10, 7% for r²SCAN, 5% for PBEsol, 9% for LDA and 12% for HSE06.", "The free path is searched twice, the second time harder, and the lower sound one is kept. ", "Our DFT code warns that the Berry phases' mesh is coarse, but 2×2×4 k-points changed 15 polarisations by 0.3% at most.", "Another quasi-random arrangement of the dopants changed 48 uniform barriers by 11% on average, and 37 meV per formula unit at most."], "doubts": ["Some of these results are doubtful; see the notes after them."], "starting_state": {"r²SCAN+rVV10": {"a_b_c_A": [5.246, 5.034, 5.069], "volume_per_cation_site_A3": 33.46, "by_element": {"Y": {"coordination": 6.4, "bond_A": 2.257, "bader_charge_e": 2.24}, "Hf": {"coordination": 6.7, "bond_A": 2.129, "bader_charge_e": 2.73}, "O": {"coordination": 3.4, "bond_A": 2.132, "bader_charge_e": -1.37}}, "mean_anion_shifts_from_fluorite_A": {"tetragonal_along_a": 0.345, "polar_along_c": 0.275, "antipolar_along_c": 0.277}}, "gap_eV": {"r²SCAN+rVV10": 3.89, "HSE06": 5.0}}, "uniform_reversal": {"by the tetragonal structure": {"motion": "The threefold oxygens go back through their fluorite sites, and the same layers end polar.", "barrier_meV_per_formula_unit": {"r²SCAN+rVV10": 63.5, "r²SCAN": 63.8, "PBEsol": 58.2, "LDA": 55.2, "HSE06": 58.3}, "polarisation_uC_per_cm2": {"r²SCAN+rVV10": 49.3, "r²SCAN": 47.4, "PBEsol": 49.6, "LDA": 51.9}, "steepest_slope_as_a_field_there_and_back_MV_per_cm": {"r²SCAN+rVV10": [16.0, 13.0], "r²SCAN": [15.8, 12.8], "PBEsol": [15.2, 12.4], "LDA": [14.6, 11.8]}, "reversed_state's_energy_meV_per_formula_unit": {"r²SCAN+rVV10": 8.1, "r²SCAN": 7.4, "LDA": 6.7}, "r²SCAN+rVV10": {"band": "It began as a straight one by the undistorted tetragonal structure, since a band by way of the relaxed tetragonal minimum was higher.", "anions'_mean_travel_against_the_cations_A": 0.537, "effective_charge_of_an_anion_over_that_travel_e": -1.95, "images": {"charge_switched_uC_per_cm2": [0.0, 6.2, 12.3, 18.7, 25.5, 32.0, 46.5, 60.0, 67.3, 78.4, 86.1, 92.4, 98.5], "energy_meV_per_formula_unit": [0.0, 7.3, 25.2, 45.9, 59.6, 63.4, 57.4, 57.4, 58.6, 49.4, 31.4, 15.0, 8.1], "largest_force_left_eV_per_A": 0.04}}, "top": {"r²SCAN+rVV10": {"a_b_c_A": [5.199, 5.068, 5.073], "volume_per_cation_site_A3": 33.42, "by_element": {"Y": {"coordination": 6.9, "bond_A": 2.265, "bader_charge_e": 2.24}, "Hf": {"coordination": 6.4, "bond_A": 2.128, "bader_charge_e": 2.73}, "O": {"coordination": 3.2, "bond_A": 2.134, "bader_charge_e": -1.37}}, "mean_anion_shifts_from_fluorite_A": {"tetragonal_along_a": 0.271, "polar_along_c": 0.09, "antipolar_along_c": 0.068}}, "gap_eV": {"r²SCAN+rVV10": 4.29, "HSE06": 5.41}}}, "with the layers changing roles": {"motion": "The spacer layers turn polar as the polar ones turn into spacers. Halfway is the Pbcn structure, or the tetragonal one where the antipolar shift vanishes.", "barrier_meV_per_formula_unit": {"r²SCAN+rVV10": 101.8, "r²SCAN": 73.9, "PBEsol": 97.8, "LDA": 142.7, "HSE06": 59.3}, "HSE06_along_the_band": {"about": "The r²SCAN+rVV10 top is image 8, where the start is 0. HSE06 was run on each inner image whose r²SCAN+rVV10 energy over the start is positive and exceeds 80% of HSE06's at that top, and its highest counts as its top. Its own path wasn't relaxed.", "energy_by_image_meV_per_formula_unit": {"2": 35.4, "3": 54.1, "4": 50.4, "5": 36.8, "6": 26.2, "7": 39.6, "8": 56.7, "9": 59.3, "10": 40.7}}, "another_way": "In r²SCAN+rVV10 this band keeps an antipolar shift halfway, as the Pbcn structure does. A second band to the same state, begun by the tetragonal structure, has a barrier of 62.1 meV per formula unit. So this route's other values aren't for the lowest way to that state.", "polarisation_uC_per_cm2": {"r²SCAN+rVV10": 49.9, "r²SCAN": 47.8, "PBEsol": 49.9, "LDA": 52.1}, "steepest_slope_as_a_field_there_and_back_MV_per_cm": {"r²SCAN+rVV10": [18.3, 17.5], "r²SCAN": [16.1, 13.8], "PBEsol": [17.4, 16.5], "LDA": [22.6, 20.5]}, "reversed_state's_energy_meV_per_formula_unit": {"r²SCAN+rVV10": 8.3, "r²SCAN": 8.0, "PBEsol": 9.1, "LDA": 10.4}, "antipolar_shift_near_halfway_A": {"r²SCAN+rVV10": 0.39, "r²SCAN": 0.4, "PBEsol": 0.39, "LDA": 0.38}, "r²SCAN+rVV10": {"anions'_mean_travel_against_the_cations_A": 0.545, "effective_charge_of_an_anion_over_that_travel_e": -1.94, "images": {"charge_switched_uC_per_cm2": [0.0, 10.2, 21.1, 31.2, 40.8, 46.2, 50.4, 53.9, 59.9, 68.7, 78.8, 89.9, 99.7], "energy_meV_per_formula_unit": [0.0, 16.3, 55.9, 87.5, 97.7, 94.5, 91.4, 96.2, 101.8, 92.1, 60.9, 22.9, 8.3], "largest_force_left_eV_per_A": 0.05}}, "top": {"r²SCAN+rVV10": {"a_b_c_A": [5.526, 5.013, 5.146], "volume_per_cation_site_A3": 35.64, "by_element": {"Y": {"coordination": 5.6, "bond_A": 2.224, "bader_charge_e": 2.25}, "Hf": {"coordination": 5.7, "bond_A": 2.081, "bader_charge_e": 2.73}, "O": {"coordination": 2.9, "bond_A": 2.088, "bader_charge_e": -1.37}}, "mean_anion_shifts_from_fluorite_A": {"tetragonal_along_a": 0.479, "polar_along_c": -0.062, "antipolar_along_c": 0.318}}, "gap_eV": {"r²SCAN+rVV10": 3.94, "HSE06": 5.04}}}, "across the cation planes": {"motion": "The threefold oxygens go on through a plane of cations, by the Pbcm structure. That moves charge the opposite way to the other two routes.", "barrier_meV_per_formula_unit": {"r²SCAN+rVV10": 166.3, "r²SCAN": 177.7, "PBEsol": 167.5, "LDA": 163.9, "HSE06": 196.2}, "polarisation_uC_per_cm2": {"r²SCAN+rVV10": 67.0, "r²SCAN": 68.4, "PBEsol": 66.9, "LDA": 66.5}, "steepest_slope_as_a_field_there_and_back_MV_per_cm": {"r²SCAN+rVV10": [18.5, 18.4], "r²SCAN": [19.0, 19.0], "PBEsol": [18.7, 18.6], "LDA": [19.1, 19.0]}, "reversed_state's_energy_meV_per_formula_unit": {"r²SCAN+rVV10": -0.1, "r²SCAN": -0.1, "PBEsol": -0.1, "LDA": -0.2}, "r²SCAN+rVV10": {"anions'_mean_travel_against_the_cations_A": 0.697, "effective_charge_of_an_anion_over_that_travel_e": -2.04, "images": {"charge_switched_uC_per_cm2": [0.0, 7.4, 17.0, 30.5, 48.1, 67.0, 85.9, 103.4, 116.9, 126.7, 134.0], "energy_meV_per_formula_unit": [0.0, 9.0, 39.7, 91.1, 143.6, 166.1, 143.6, 91.2, 39.6, 8.8, -0.1], "largest_force_left_eV_per_A": 0.06}}, "top": {"r²SCAN+rVV10": {"a_b_c_A": [5.277, 4.996, 4.959], "volume_per_cation_site_A3": 32.69, "by_element": {"Y": {"coordination": 6.1, "bond_A": 2.252, "bader_charge_e": 2.23}, "Hf": {"coordination": 6.1, "bond_A": 2.111, "bader_charge_e": 2.71}, "O": {"coordination": 3.1, "bond_A": 2.105, "bader_charge_e": -1.36}}, "mean_anion_shifts_from_fluorite_A": {"tetragonal_along_a": 0.356, "polar_along_c": 0.61, "antipolar_along_c": 0.61}}, "gap_eV": {"r²SCAN+rVV10": 3.61, "HSE06": 4.68}}}}, "easiest_uniform_route": {"r²SCAN+rVV10": "with the layers changing roles or by the tetragonal structure (within 2 meV)", "note": "r²SCAN+rVV10 counts the second band with the layers changing roles. The other methods have only the first bands."}, "lowest_free_path_found": {"search": "PET-MAD relaxed 14 paths, towards 3 reversed states. The one that was kept, by its r²SCAN+rVV10 top, began as the route by the tetragonal structure, taken as a moving front. It has 2 high summits in PET-MAD, of which r²SCAN+rVV10 refined 2. No path began from the second, lower band with the layers changing roles, which might have led to a lower one.", "barrier_meV_per_formula_unit": {"r²SCAN+rVV10": 52.7, "r²SCAN": 54.1, "PBEsol": 48.0, "LDA": 43.2, "HSE06": 48.1}, "r²SCAN+rVV10": {"barrier_eV_per_cell": 1.69, "barrier_over_the_lowest_uniform_one": 0.85, "rows_of_oxygen_at_the_top": {"under a fifth of the way": 0, "on their way": 8, "over four fifths of the way": 0}}, "top": {"r²SCAN+rVV10": {"a_b_c_A": [5.188, 5.07, 5.074], "volume_per_cation_site_A3": 33.36, "by_element": {"Y": {"coordination": 7.1, "bond_A": 2.273, "bader_charge_e": 2.25}, "Hf": {"coordination": 6.5, "bond_A": 2.13, "bader_charge_e": 2.73}, "O": {"coordination": 3.3, "bond_A": 2.137, "bader_charge_e": -1.37}}, "mean_anion_shifts_from_fluorite_A": {"tetragonal_along_a": 0.267, "polar_along_c": 0.086, "antipolar_along_c": 0.062}}, "gap_eV": {"r²SCAN+rVV10": 4.41, "HSE06": 5.55}}}, "changes": {"from": "HfO2 with Y on 6.25% of the cation sites and compensating vacancies on 1.56% of the O sites, stress-free", "the barrier to uniform reversal by the tetragonal structure, in meV per formula unit": {"r²SCAN+rVV10": -2.9, "r²SCAN": -2.3, "PBEsol": -3.8, "LDA": -5.0, "HSE06": -2.7, "methods_agree_on_the_sign": "yes"}, "the barrier to uniform reversal with the layers changing roles, in meV per formula unit": {"r²SCAN+rVV10": 5.8, "r²SCAN": 4.7, "PBEsol": 5.2, "HSE06": 2.0, "methods_agree_on_the_sign": "too close to tell among these, but there is no value in LDA", "note": "The other case's record lists a doubt on this."}, "the barrier to uniform reversal across the cation planes, in meV per formula unit": {"r²SCAN+rVV10": 2.0, "r²SCAN": 1.7, "PBEsol": 2.7, "HSE06": 3.2, "methods_agree_on_the_sign": "too close to tell"}, "the barrier on the lowest free path found, in meV per formula unit": {"methods_agree_on_the_sign": "too close to tell", "note": "The two paths lead to different reversed states, by different routes, which the methods can rank differently."}, "the polarisation that reverses by the tetragonal structure, in μC/cm²": {"r²SCAN+rVV10": 0.3, "r²SCAN": -0.1, "PBEsol": 0.1, "LDA": 0.2, "methods_agree_on_the_sign": "too close to tell"}, "the polarisation that reverses across the cation planes, in μC/cm²": {"r²SCAN+rVV10": -0.5, "r²SCAN": -0.1, "PBEsol": -0.2, "LDA": -0.5, "methods_agree_on_the_sign": "too close to tell"}}, "r²SCAN+rVV10_structure_at_the_top_by_the_tetragonal_structure": {"cell_A": [[10.398, 0.0, 0.0], [0.0, 10.137, 0.0], [0.0, 0.0, 10.145]], "fractional_positions": {"Y": "0.0094 0.0080 0.0232; 0.0029 0.0035 0.5160", "Hf": "0.9981 0.2498 0.2649; 0.9948 0.2514 0.7645; 0.0067 0.5011 0.0193; 0.0042 0.5019 0.5092; 0.9947 0.7467 0.2622; 0.0075 0.7364 0.7531; 0.2472 0.9985 0.2649; 0.2408 0.0035 0.7608; 0.2579 0.2426 0.0083; 0.2521 0.2463 0.5083; 0.2475 0.5013 0.2601; 0.2444 0.4983 0.7640; 0.2594 0.7457 0.0118; 0.2577 0.7507 0.5141; 0.5107 0.0035 0.0099; 0.5049 0.0058 0.5077; 0.4936 0.2465 0.2617; 0.4911 0.2490 0.7547; 0.5054 0.4972 0.0103; 0.5049 0.5042 0.5098; 0.4920 0.7460 0.2616; 0.4966 0.7489 0.7560; 0.7521 0.0010 0.2612; 0.7400 0.0175 0.7549; 0.7534 0.2508 0.0171; 0.7565 0.2520 0.5109; 0.7470 0.5006 0.2657; 0.7476 0.5108 0.7650; 0.7389 0.7456 0.0233; 0.7561 0.7546 0.5137", "O": "0.1517 0.1321 0.1425; 0.1106 0.1418 0.3876; 0.1457 0.1359 0.6432; 0.1116 0.1381 0.8855; 0.0949 0.3855 0.1527; 0.1574 0.3913 0.4027; 0.0888 0.3873 0.6515; 0.1587 0.3833 0.9034; 0.1476 0.6291 0.1373; 0.1009 0.6358 0.3906; 0.1479 0.6309 0.6407; 0.1022 0.6233 0.8882; 0.1006 0.8826 0.1730; 0.1654 0.8895 0.4138; 0.1023 0.8814 0.6643; 0.1492 0.8755 0.9064; 0.4011 0.1158 0.1386; 0.3567 0.1198 0.3892; 0.3919 0.1164 0.6381; 0.3569 0.1102 0.8911; 0.3437 0.3632 0.1522; 0.4065 0.3663 0.4021; 0.3388 0.3617 0.6539; 0.4087 0.3595 0.9027; 0.3971 0.6151 0.1407; 0.3520 0.6201 0.3898; 0.3981 0.6173 0.6401; 0.3523 0.6133 0.8911; 0.3462 0.8632 0.1514; 0.4089 0.8662 0.4004; 0.3473 0.8641 0.6550; 0.4162 0.8585 0.9056; 0.6485 0.1203 0.1361; 0.6043 0.1340 0.3881; 0.6372 0.1411 0.6356; 0.6029 0.1377 0.8876; 0.5965 0.3708 0.1444; 0.6540 0.3876 0.4009; 0.5884 0.3943 0.6565; 0.6621 0.3943 0.9045; 0.6416 0.6189 0.1421; 0.6026 0.6371 0.3925; 0.6495 0.6382 0.6416; 0.6002 0.6359 0.8926; 0.5987 0.8707 0.1458; 0.6569 0.8905 0.4028; 0.5957 0.8908 0.6514; 0.6785 0.8946 0.9038; 0.8914 0.1361 0.1431; 0.8506 0.1246 0.3850; 0.8841 0.1345 0.6414; 0.8537 0.1202 0.8878; 0.8464 0.3768 0.1488; 0.9053 0.3665 0.4021; 0.8378 0.3768 0.6501; 0.9060 0.3783 0.8989; 0.8926 0.6249 0.1378; 0.8496 0.6163 0.3931; 0.8999 0.6224 0.6353; 0.8537 0.6583 0.8827; 0.8504 0.8754 0.1295; 0.8957 0.8622 0.3900; 0.8491 0.8689 0.6687"}}, "notes_on_the_results": {"doubts": ["In LDA the band with the layers changing roles turns sharply at its highest image, which thus wasn't climbing when the band ended. So that barrier is only that image's height, and may be no saddle's."]}, "run_times": ["tighter r²SCAN+rVV10 relaxations of the phases in our DFT code, 5 runs (95 atoms): 54 to 207 s each on 8 vCPUs (AMD EPYC, Intel Xeon).", "one route's r²SCAN+rVV10 relaxations and elastic bands in our DFT code, with starts and steps from PET-MAD, 5 runs (95 atoms): 736 to 2,419 s each on 8 vCPUs (AMD EPYC, Intel Xeon).", "a search for paths with PET-MAD, and its r²SCAN+rVV10 saddles in our DFT code, 2 runs (95 atoms): 1,729 to 2,411 s each on 16 vCPUs (AMD EPYC).", "r²SCAN+rVV10 single points in our DFT code, with a search for lower electronic states and Bader charges (95 atoms): 2,261 s on 8 vCPUs (Intel Xeon).", "the phases, bands and saddle relaxed again in r²SCAN, in our DFT code, with steps from PET-MAD (95 atoms): 2,443 s on 8 vCPUs (Intel Xeon).", "tighter r²SCAN relaxations of the phases in our DFT code (95 atoms): 272 s on 8 vCPUs (AMD EPYC).", "r²SCAN single points in our DFT code, with a search for lower electronic states (95 atoms): 799 s on 8 vCPUs (AMD EPYC).", "the phases, bands and saddle relaxed again in PBEsol, in our DFT code, with steps from PET-MAD (95 atoms): 1,566 s on 8 vCPUs (Intel Xeon).", "tighter PBEsol relaxations of the phases in our DFT code (95 atoms): 389 s on 8 vCPUs (Intel Xeon).", "PBEsol single points in our DFT code, with a search for lower electronic states (95 atoms): 215 s on 8 vCPUs (AMD EPYC).", "the phases, bands and saddle relaxed again in LDA, in our DFT code, with steps from PET-MAD (95 atoms): 1,955 s on 8 vCPUs (AMD EPYC).", "tighter LDA relaxations of the phases in our DFT code (95 atoms): 200 s on 8 vCPUs (Intel Xeon).", "LDA single points in our DFT code, with a search for lower electronic states (95 atoms): 231 s on 8 vCPUs (Intel Xeon).", "HSE06 single points in our DFT code, with a search for lower electronic states (95 atoms): 2,828 s on 16 vCPUs (AMD EPYC).", "r²SCAN+rVV10 single points in our DFT code, with a search for lower electronic states and Berry phases (95 atoms): 3,290 s on 8 vCPUs (AMD EPYC).", "r²SCAN single points in our DFT code, with a search for lower electronic states and Berry phases (95 atoms): 2,024 s on 8 vCPUs (AMD EPYC).", "PBEsol single points in our DFT code, with a search for lower electronic states and Berry phases (95 atoms): 1,831 s on 8 vCPUs (Intel Xeon).", "LDA single points in our DFT code, with a search for lower electronic states and Berry phases (95 atoms): 632 s on 8 vCPUs (Intel Xeon).", "r²SCAN+rVV10 single points in our DFT code, with a search for lower electronic states (95 atoms): 189 s on 8 vCPUs (AMD EPYC).", "HSE06 single points in our DFT code, with a search for lower electronic states (95 atoms): 79 s on one H100."]}